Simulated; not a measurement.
{"formula": "Ca2NiN2", "space_group": "I4/mmm", "property": "band gap and magnetic moments under pressure", "method": {"name": "r²SCAN, from cells of slightly less and more volume with the shape and atoms relaxed, at 0 K", "program": "dft", "known_error": "In our tests of r²SCAN on nine mostly stiff crystals without moments, the gap's dE/d ln V was on average 1.0 eV from the measured one and its dE/dP 7 meV per GPa, though a soft crystal's error per GPa can be many times that, and those tests say nothing of a magnet's slopes."}, "notes": ["The remaining notes are on the crystal's structure and ground state.", "r²SCAN can choose the wrong magnetic order, or give one to a crystal that really has none."], "caution": "The crystal's structure or ground state is in some doubt; see the notes after the results.", "structure": {"cell": {"a": 3.558, "c": 12.084}, "sites": [["Ca", "4e", 0, 0, 0.3473], ["Ni", "2a", 0, 0, 0], ["N", "4e", 0, 0, 0.1444]], "relaxed_in": "r²SCAN", "starting_structure": "a measured one from the Crystallography Open Database"}, "values": {"gap_slope_with_pressure_meV_per_GPa": -14.1, "gap_slope_with_log_volume_eV": 1.29, "least_direct_gap_slope_with_log_volume_eV": 1.08, "log_moment_slope_with_log_volume": 0.13, "hydrostatic_bulk_modulus_GPa": 91.5}, "ground_state": {"method": "r²SCAN", "program": "dft", "energy_above_hull_meV_per_atom": 0, "band_gap_eV": 0.93, "magnetic_order": "antiferromagnetic"}, "notes_on_the_results": {"notes": ["With 2% less and more volume (steps of 0.02 in ln V), and the shape and atoms relaxed, in the same magnetic order, the pressure changes by +1.91 and −1.75 GPa, which is a bulk modulus of 91.5 GPa. Each 1% of volume changes a by 0.38% and c by 0.24%.", "The r²SCAN gap changes by −27 meV when squeezed and by +25 meV when stretched, so dE/d ln V is 1.29 eV and dE/dP is −14.1 meV per GPa.", "The least direct gap changes by −22 meV when squeezed and by +21 meV when stretched, so its dE/d ln V is 1.08 eV and its dE/dP is −11.8 meV per GPa.", "The integral of the spin density's size, which is 0.45 μB per atom, changes by −0.26% when squeezed and by +0.25% when stretched, so d ln m/d ln V is 0.13.", "The remaining notes are on the crystal's structure and ground state.", "Without a U, the gap in r²SCAN of a compound with moments on an open d shell can be several times too narrow."]}, "run_times": {"this_property": ["r²SCAN relaxation in a fixed cell, 6 runs (10 atoms, 256 k-points, spin-polarised): from 21 s to 97 s (both of those: 5 steps) on 16 vCPUs, summing to 5.1 min.", "r²SCAN single point with band energies, 3 runs (10 atoms, 256 k-points, bands at 47 k-points, spin-polarised): 9 to 58 s each on 16 vCPUs, summing to 82 s.", "Together these used 1.7 vCPU-hours."]}}